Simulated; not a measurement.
{"formula": "Ge3N4", "space_group": "P31c", "property": "Seebeck coefficient against doping and temperature", "of": {"carriers": "holes"}, "method": {"name": "Boltzmann equation at a constant relaxation time, on r²SCAN's bands with spin–orbit coupling", "program": "The DFT code and BoltzTraP2 26.3.1"}, "notes": ["BoltzTraP2 interpolated the bands from 82 k-points that symmetry leaves distinct, and misses further points near the edges by about 1 meV.", "Each mass is that of one parabolic band with as many holes and the same conductivity or Seebeck coefficient.", "While one sign of carrier conducts, the coefficient depends on how the relaxation time changes with energy, and not on its length. The second set of values has scattering in proportion to the density of states, which in doped crystals missed measurements by more, nearly always falling short, and sometimes had the wrong sign.", "The highest power factor is sought among the dopings of 10¹⁷ to 10²¹ per cm³ that give the coefficient the carriers' own sign, and leave the Fermi level within 0.5 eV of the gap.", "Doping only moves the Fermi level in the static crystal's bands, which is crude at 10²¹ per cm³. Phonon drag and polarons are left out, and whether the crystal can be so doped or so heated isn't calculated.", "The remaining notes are on the crystal's structure and ground state.", "The gap in r²SCAN is typically 20 to 30% too narrow, by our tests."], "caution": "Some of these results are doubtful; see the notes after them.", "structure": {"cell": {"a": 8.215, "c": 5.94}, "sites": [["Ge", "6c", 0.0823, 0.5115, 0], ["Ge", "6c", 0.0859, 0.8326, 0.2963], ["N", "2a", 0, 0, 0.2972], ["N", "2b", "1/3", "2/3", 0.9391], ["N", "6c", 0.0032, 0.6835, 0.0428], ["N", "6c", 0.0447, 0.3884, 0.2722]], "relaxed_in": "r²SCAN", "starting_structure": "a calculated one from the Materials Project"}, "values": {"net_doping_per_cm3": [1e+18, 1e+19, 1e+20, 1e+21], "seebeck_coefficient_microvolt_per_K": {"300 K": [663, 465, 265, 53], "600 K": [695, 496, 296, 81], "900 K": [710, 511, 312, 98]}, "seebeck_coefficient_with_scattering_by_density_of_states_microvolt_per_K": {"300 K": [695, 496, 298, 80], "600 K": [726, 527, 327, 102], "900 K": [732, 533, 332, 110]}, "seebeck_coefficient_by_axis_microvolt_per_K": {"a": {"300 K": [607, 408, 205, -17], "600 K": [640, 442, 242, 59], "900 K": [712, 515, 321, 204]}, "c": {"300 K": [665, 466, 266, 53], "600 K": [696, 497, 297, 81], "900 K": [710, 511, 311, 97]}}, "conductivity_over_relaxation_time_1e18_per_ohm_m_s": {"300 K": [0.019, 0.19, 1.9, 18], "600 K": [0.018, 0.18, 1.8, 16], "900 K": [0.017, 0.17, 1.6, 15]}, "conductivity_over_relaxation_time_by_axis_1e18_per_ohm_m_s": {"a": {"300 K": [0.00063, 0.0062, 0.058, 0.19], "600 K": [0.00037, 0.0037, 0.035, 0.18], "900 K": [0.00029, 0.0029, 0.028, 0.22]}, "c": {"300 K": [0.056, 0.56, 5.6, 53], "600 K": [0.053, 0.53, 5.3, 49], "900 K": [0.049, 0.49, 4.9, 43]}}, "fermi_level_below_the_valence_band_top_eV": {"300 K": [-0.15, -0.09, -0.03, 0.09], "600 K": [-0.33, -0.21, -0.09, 0.09], "900 K": [-0.52, -0.34, -0.16, 0.08]}, "conductivity_mass_in_electron_masses": {"300 K": [1.5, 1.5, 1.5, 1.6], "600 K": [1.6, 1.6, 1.6, 1.7], "900 K": [1.7, 1.7, 1.7, 1.9]}, "seebeck_mass_in_electron_masses": {"300 K": [3.7, 3.7, 3.6, 1.8], "600 K": [2.4, 2.4, 2.3, 1.4], "900 K": [1.8, 1.8, 1.7, 1.2]}, "highest_power_factor_over_relaxation_time_1e10_W_per_m_K2_s": {"300 K": 16, "600 K": 21, "900 K": 22}, "doping_at_that_power_factor_per_cm3": {"300 K": 3e+20, "600 K": 3e+20, "900 K": 4e+20}, "seebeck_coefficient_at_that_power_factor_microvolt_per_K": {"300 K": 182, "600 K": 189, "900 K": 194}, "gap_of_these_bands_eV": 2.77}, "ground_state": {"method": "r²SCAN", "program": "dft", "energy_above_hull_meV_per_atom": 0, "magnetic_order": "none"}, "notes_on_the_results": {"notes": ["The bands have a gap of 2.77 eV, against a gap of 2.77 eV without spin–orbit coupling.", "Within 0.3 eV of their top, the valence bands have maxima at M (one valley). Valleys with a barrier of under 15 meV between them count as one.", "The values without an axis are for grains of all orientations side by side. It can conduct under 5% as well in the plane of a and b as it does at best, so the coefficient there is of little use."], "on_the_method": {"known_error": "In our only tests with gaps over 1 eV in r²SCAN, on three oxides and TiCoSb, whose gaps reach 2.2 eV, it fell short of all 14 measured coefficients, typically by a third."}}, "run_times": {"this_property": ["r²SCAN+SOC single point with band energies, 3 runs (28 atoms, 36 k-points): from 39 s (bands at 15 k-points) to 98 s (bands at 69 k-points) on 16 vCPUs (AMD EPYC), summing to 3.3 min.", "BoltzTraP2, band interpolation and Boltzmann transport (28 atoms, 20 bands, 82 irreducible k-points): 9 s on 4 vCPUs (Intel Xeon).", "BoltzTraP2, band interpolation and search for valleys (28 atoms, 20 bands, 82 irreducible k-points): 3 s on 4 vCPUs (Intel Xeon).", "Together these used 54 vCPU-minutes."]}}